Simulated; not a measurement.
{"formula": "OsSb2", "space_group": "Pnnm", "property": "the gap in a hybrid made for molecules, with unscreened exchange at long range", "method": {"name": "a long-range corrected hybrid, starting from the crystal as relaxed in r²SCAN", "program": "dft", "settings": {"hybrid": "CAM-B3LYP"}, "run_in": "CAM-B3LYP", "as_run": ["The DFT code calculated the crystal as relaxed in r²SCAN, with no atom moved, in CAM-B3LYP, which has 19% exact exchange at short range and 65% at long range, with parameters fitted to molecules."], "in_general": "CAM-B3LYP (Yanai et al., 2004) and LC-ωPBE (Vydrov and Scuseria, 2006) lack a crystal's screening. Spin–orbit coupling and zero-point motion are left out. Allowing for those, in our tests CAM-B3LYP's gaps were 1 to 3 eV too wide in semiconductors and main-group oxides, and LC-ωPBE's 4 to 5, reaching 5 and 7 with partly filled d shells. CAM-B3LYP was within about 1 eV in alkali halides and alkaline-earth fluorides. The DFT code gives the levels and the moments. Our own scripts find the band edges, taking levels between the k-mesh's points from a like hybrid of shorter range."}, "notes": ["The DFT code calculated the crystal as relaxed in r²SCAN, with no atom moved, in CAM-B3LYP, which has 19% exact exchange at short range and 65% at long range, with parameters fitted to molecules."], "values": {"band_gap_by_CAM-B3LYP_in_eV": 3.2}, "structure": {"cell": {"a": 5.967, "b": 6.723, "c": 3.243}, "sites": [["Os", "2a", 0, 0, 0], ["Sb", "4g", 0.1819, 0.3589, 0]], "relaxed_in": "r²SCAN", "starting_structure": "a measured one from the Crystallography Open Database"}, "notes_on_the_results": {"notes": ["Band gap (CAM-B3LYP): 3.20 eV, indirect, from the zone-boundary point k = (0.5, 0.5, 0.5) to a point near k = (0, 0, 0.25). The least direct gap is 3.88 eV, at a point near k = (0, 0.23, 0.25). r²SCAN's own gap is 0.50 eV, and its least direct gap is 0.95 eV. Here k is in the reciprocal axes of the conventional cell."]}, "run_times": {"this_calculation": ["CAM-B3LYP single point (6 atoms, 108 k-points): 31 s on 16 vCPUs (Intel Xeon).", "The DFT code, double-range-separated hybrid single point with band energies (6 atoms, 108 k-points, bands at 10 k-points): 83 s on 16 vCPUs (Intel Xeon).", "Together these used 30 vCPU-minutes."]}}